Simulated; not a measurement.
{"series": "Two layers of PtSe₂, antiparallel", "what_changes": "the biaxial strain", "about": "These values are gathered from the members' own records, and the series may have further members that aren't given here. A pair of members is compared in the methods that have both. The methods disagree on it if two put it in opposite orders, each by more than any stated margin, and it's otherwise too close to tell if one is within that margin. Signs are counted likewise. A percentage is null where the mean size is within the margin. Agreement between methods doesn't show that they're right.", "quantities": [{"quantity": "the size of the change in the potential's step between the two hollow stackings, in mV", "methods_and_checks": ["Plane-wave PAW DFT in VASP, for free-standing layers with static nuclei, each in its method's own structure. Any values in HSE06 or the RPA are instead single points on the r²SCAN+rVV10 structures. Each layer's type of structure is assumed, and it may never have been made in that form. r²SCAN+rVV10's steps are 10% off measured ones in bilayers and 20% in thicker stacks, for BN and dichalcogenides. It puts MoS₂'s above those of WS₂, MoSe₂ and WSe₂, where the one study of all four puts it lowest. Barriers, binding energies and gaps weren't checked against measurements, and the one wall's width that was is 51% too large. "], "members": [{"member": "−4% strain", "r²SCAN+rVV10": 128.1, "LDA": 203.2, "HSE06-D3(BJ)": 131.2}, {"member": "−2% strain", "r²SCAN+rVV10": 145.7, "LDA": 217.6, "HSE06-D3(BJ)": 151.5}, {"member": "0% strain", "r²SCAN+rVV10": 161.2, "LDA": 219.3, "HSE06-D3(BJ)": 170.4}, {"member": "+2% strain", "r²SCAN+rVV10": 167.4, "LDA": 209.7, "HSE06-D3(BJ)": 179.7}, {"member": "+4% strain", "r²SCAN+rVV10": 165.2, "LDA": 191.0, "HSE06-D3(BJ)": 181.1}], "agreement": {"margin": 1.0, "all methods": {"on_each_member's_sign": {"agree": 5, "disagree": 0}, "on_each_pair's_order": {"disagree": 6}}, "LDA against r²SCAN+rVV10": {"on_each_member's_sign": {"agree": 5, "disagree": 0}, "on_each_pair's_order": {"agree": 5, "disagree": 5}, "mean_difference": 54.6, "mean_absolute_difference_as_percent_of_the_mean_size": 35.6, "mean_absolute_difference_in_changes_between_members_as_percent_of_their_mean_size": 130.7}, "HSE06-D3(BJ) against r²SCAN+rVV10": {"on_each_member's_sign": {"agree": 5, "disagree": 0}, "on_each_pair's_order": {"agree": 9, "disagree": 1}, "mean_difference": 9.26, "mean_absolute_difference_as_percent_of_the_mean_size": 6.0, "mean_absolute_difference_in_changes_between_members_as_percent_of_their_mean_size": 32.7}}}, {"quantity": "the barrier to sliding out of the lower hollow, in meV per cell"}, {"quantity": "the binding energy, in meV/Å²"}, {"quantity": "the spacing in the lower hollow, in Å", "methods_and_checks": ["Plane-wave PAW DFT in VASP, for free-standing layers with static nuclei, each in its method's own structure. Any values in HSE06 or the RPA are instead single points on the r²SCAN+rVV10 structures. Each layer's type of structure is assumed, and it may never have been made in that form. r²SCAN+rVV10's steps are 10% off measured ones in bilayers and 20% in thicker stacks, for BN and dichalcogenides. It puts MoS₂'s above those of WS₂, MoSe₂ and WSe₂, where the one study of all four puts it lowest. Barriers, binding energies and gaps weren't checked against measurements, and the one wall's width that was is 51% too large. "], "members": [{"member": "−4% strain", "r²SCAN+rVV10": 3.136, "LDA": 2.795}, {"member": "−2% strain", "r²SCAN+rVV10": 3.062, "LDA": 2.715}, {"member": "0% strain", "r²SCAN+rVV10": 2.977, "LDA": 2.65}, {"member": "+2% strain", "r²SCAN+rVV10": 2.904, "LDA": 2.593}, {"member": "+4% strain", "r²SCAN+rVV10": 2.83, "LDA": 2.539}], "agreement": {"margin": 0.005, "all methods": {"on_each_member's_sign": {"agree": 5, "disagree": 0}, "on_each_pair's_order": {"agree": 10, "disagree": 0}}, "LDA against r²SCAN+rVV10": {"on_each_member's_sign": {"agree": 5, "disagree": 0}, "on_each_pair's_order": {"agree": 10, "disagree": 0}, "mean_difference": -0.323, "mean_absolute_difference_as_percent_of_the_mean_size": 10.8, "mean_absolute_difference_in_changes_between_members_as_percent_of_their_mean_size": 18.4}}}, {"quantity": "the gap in the hollow that is lower in r²SCAN+rVV10, in eV", "methods_and_checks": ["Plane-wave PAW DFT in VASP, for free-standing layers with static nuclei, each in its method's own structure. Any values in HSE06 or the RPA are instead single points on the r²SCAN+rVV10 structures. Each layer's type of structure is assumed, and it may never have been made in that form. r²SCAN+rVV10's steps are 10% off measured ones in bilayers and 20% in thicker stacks, for BN and dichalcogenides. It puts MoS₂'s above those of WS₂, MoSe₂ and WSe₂, where the one study of all four puts it lowest. Barriers, binding energies and gaps weren't checked against measurements, and the one wall's width that was is 51% too large. "], "members": [{"member": "−4% strain", "r²SCAN+rVV10": 0.94, "LDA": 0.447, "HSE06": 1.298}, {"member": "−2% strain", "r²SCAN+rVV10": 0.951, "LDA": 0.461, "HSE06": 1.38}, {"member": "0% strain", "r²SCAN+rVV10": 0.848, "LDA": 0.392, "HSE06": 1.224}, {"member": "+2% strain", "r²SCAN+rVV10": 0.715, "LDA": 0.319, "HSE06": 1.051}, {"member": "+4% strain", "r²SCAN+rVV10": 0.593, "LDA": 0.263, "HSE06": 0.896}]}, {"quantity": "a lone shear wall's width in the continuum model, in nm", "methods_and_checks": ["Plane-wave PAW DFT in VASP, for free-standing layers with static nuclei, each in its method's own structure. Any values in HSE06 or the RPA are instead single points on the r²SCAN+rVV10 structures. Each layer's type of structure is assumed, and it may never have been made in that form. r²SCAN+rVV10's steps are 10% off measured ones in bilayers and 20% in thicker stacks, for BN and dichalcogenides. It puts MoS₂'s above those of WS₂, MoSe₂ and WSe₂, where the one study of all four puts it lowest. Barriers, binding energies and gaps weren't checked against measurements, and the one wall's width that was is 51% too large. "], "members": [{"member": "−4% strain", "r²SCAN+rVV10": 3.43, "LDA": 2.46}, {"member": "−2% strain", "r²SCAN+rVV10": 3.28, "LDA": 2.44}, {"member": "0% strain", "r²SCAN+rVV10": 3.13, "LDA": 2.47}, {"member": "+2% strain", "r²SCAN+rVV10": 3.07, "LDA": 2.55}, {"member": "+4% strain", "r²SCAN+rVV10": 3.04, "LDA": 2.64}]}]}